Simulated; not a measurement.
{"film": "amorphous In–Ga–Zn oxide (In:Ga:Zn = 1:2:1)", "defect": "one added H", "method": "Plane-wave PAW DFT in VASP 6.6.1, with the potentials In_d, Ga_d_GW, Zn, O and H, at 450 eV, in a periodic amorphous cell of about 72 metal atoms, made self-consistent at the one k-point (¼, ¼, ¼). Each run begins with a rough one in PBEsol, which in a charged cell gives a BRMIX warning, as it starts from neutral atoms. Every run is a single point at a structure that r²SCAN relaxed in our DFT code, in a cell that a learned potential had quenched. A defect's structure is a minimum from a search about one site. It needn't be the lowest there, nor its charge the stable one. The cell has one defect for about 100 O, and a uniform background cancels any charge. Its O are matched to the perfect film's by the least movement, which also names any vacant site, and a distance from the defect is from the nearest of that site and its H. r²SCAN and LAK are meta-GGAs, and HSE06 is a screened hybrid. A quadrupole coupling, as NMR sees it, is C_Q = eQV_zz/h, where V_zz is the largest principal value in size of the electric field gradient at the nucleus, with the atoms at rest and no spin. η is that tensor's asymmetry, from 0 to 1, and near 1 the sign of C_Q means little. Q is 2.85783 for ²H, −25.58 for ¹⁷O, 772 for ¹¹⁵In, 107 for ⁷¹Ga and 122 for ⁶⁷Zn, in mb (Pyykkö, Mol. Phys. 116, 1328, 2018), the last good to 8%. The cores are frozen, so their polarisation is left out. The atoms described are any H, any hydroxyl's O, the nearest metal to any H on metal and, where electrons are trapped, the nearby metal or pair of metals whose spheres gain most s electrons in r²SCAN. Beside an H, those must also match the metals that hold the electrons in our DFT code. If that leaves no O or no metal, the most changed one is added, which is that within 4 Å whose 1s level the defect moves most, up or down. In, Ga and Zn count as bonded to O within 2.65, 2.35 and 2.5 Å, and to H within 2.45, 2.2 and 2.25, and H to O within 1.3.", "film's_making": "The film is modelled by 8 cubic, periodic and stoichiometric cells of 171 atoms, with no surface and no hydrogen of their own. A learned potential cooled each from a melt, at 10 K/ps from 1,900 to 700 K, at no pressure. r²SCAN relaxed the cells to zero pressure, though a cube keeps a shear stress of about 1 GPa, and aged them: it put a vacancy (neutral, and +2) or a proton at each O, or a hydride beside each metal atom, relaxed, undid that and relaxed again, and kept any form that was over 0.04 eV lower with no O–O or metal–metal bond. A wider search can still find lower ones. A sputtered or ALD film isn't made so, and its structure may differ.", "known_errors": "Against PySCF's r²SCAN with all electrons in 11 small molecules, the gradients at In, Ga and Zn were on average 10 to 12% too small with the usual potentials, and 2 to 4% with semicore ones, which free the next s and p shells. With either they were about 4% too small at O, and 3% too large at H. In four cells of amorphous InGaZnO₄, semicore potentials raised In's by 10%, Ga's by 9% and Zn's by 4%. No value here is corrected for that. In five defects' cells with the usual potentials, a cutoff of 600 eV or four k-points moved an element's in r²SCAN by under 1% on average. No larger cell was tried, and no second code has repeated a film.", "lab_check": "Against seven measured couplings of Zn, Ga and O in crystalline oxides and hydroxides, r²SCAN's median miss was 20%, which misses our bar of 15%, LAK's 20% and HSE06's 18%. r²SCAN's were 20 to 26% too small at three Ga, 43% at the one Zn, and up to 17% too large at three O. With semicore potentials, which we tried afterwards, its median miss was 18%. We found none at In or H, or in a film.", "series": "Quadrupole couplings: added H atoms in amorphous In–Ga–Zn oxide (In:Ga:Zn = 1:2:1)", "cell": {"name": "cell 6, site 119", "atoms_with_no_defect": "In18 Ga36 Zn18 O99", "side_Å": 13.02, "film's_density_g/cm³": 5.66}, "charge": "−1", "hydrogen_is": "a hydroxyl", "atoms_within_4_Å_of_the_defect_or_described_below,_by_their_numbers_in_this_cell,_xyz_in_Å": "H 171: 0.00 0.00 0.00; O 75: 0.96 -0.02 0.13; O 95: -0.95 0.49 1.62; Ga 53: 0.85 0.33 2.07; Ga 39: 1.67 -0.78 -1.44; O 155: -0.02 -1.44 -1.98; O 146: -1.36 1.29 -1.70; Zn 70: -1.85 -0.63 -2.02; Zn 64: -1.68 2.18 1.14; In 14: 0.52 2.40 -1.78; Ga 21: -0.13 -2.97 -0.90; O 97: -0.21 -2.95 0.95; O 83: 1.95 0.97 -2.21; O 119: 1.96 1.86 1.78; Zn 68: -2.30 -0.68 2.22; O 165: 1.94 -2.62 -0.63; O 170: 1.89 -1.13 2.55; O 167: -3.61 -0.57 -0.73; In 2: 1.86 -2.94 1.54; O 157: -2.12 -2.84 -1.42; O 130: 3.81 0.12 -0.31; Ga 25: 3.50 1.45 0.94; O 141: -0.37 3.53 1.70; In 9: 0.85 4.40 0.21", "about_this_form": ["Its H is bonded as at charge +1, and metals nearby trap the two further electrons. Except in Ga-rich films with no In, such forms nearly always lie over their site's form at +1 in HSE06, even with the Fermi level at the conduction edge.", "The film doesn't go back once this defect is undone, so its changes include a lasting rearrangement."], "nuclei": [{"nucleus": "²H of atom 171", "is": "a hydroxyl's H", "neighbours_(and_how_many_O_each_metal_has)": "nearest O at 0.969 and 1.94 Å; its O has Ga at 1.88 Å (5 O), Ga at 1.98 Å (5 O)", "C_Q_MHz": {"r²SCAN": 0.281, "LAK": 0.28, "HSE06": 0.283}, "η": {"r²SCAN": 0.08, "LAK": 0.08, "HSE06": 0.07}}, {"nucleus": "¹⁷O of atom 75", "is": "a hydroxyl's O", "neighbours_(and_how_many_O_each_metal_has)": "Ga at 1.88 Å (5 O), Ga at 1.98 Å (5 O); H at 0.969 Å", "from_the_defect_Å": 0.97, "in_the_perfect_film": "Zn at 2.00 Å (5 O), In at 2.05 Å (4 O), In at 2.10 Å (6 O), Zn at 2.33 Å (5 O)", "moved_from_there_Å": 3.67, "in_the_perfect_film_in_r²SCAN": {"C_Q_MHz": 1.65, "η": 0.82}, "C_Q_MHz": {"r²SCAN": 6.63, "LAK": 6.51, "HSE06": 6.75}, "η": {"r²SCAN": 0.86, "LAK": 0.98, "HSE06": 0.83}}, {"nucleus": "¹¹⁵In of atom 14", "is": "a metal with a share of the trapped electrons", "neighbours": "O at 2.07, 2.14 and 2.18 Å; nearest metal In at 2.84 Å", "from_the_defect_Å": 3.03, "in_the_perfect_film": "O at 2.02, 2.04, 2.05 and 2.06 Å; nearest metal Ga at 3.21 Å", "moved_from_there_Å": 0.71, "s_electrons_gained_in_r²SCAN": 0.13, "in_the_perfect_film_in_r²SCAN": {"C_Q_MHz": -180, "η": 0.45}, "C_Q_MHz": {"r²SCAN": -336, "LAK": -348, "HSE06": -357}, "η": {"r²SCAN": 0.28, "LAK": 0.27, "HSE06": 0.26}}, {"nucleus": "¹¹⁵In of atom 9", "is": "a metal with a share of the trapped electrons", "neighbours": "O at 2.12, 2.15, 2.18 and 2.44 Å; nearest metal In at 2.84 Å", "from_the_defect_Å": 4.49, "in_the_perfect_film": "O at 2.07, 2.10, 2.10, 2.21, 2.30 and 2.50 Å; nearest metal Zn at 3.12 Å", "moved_from_there_Å": 0.6, "s_electrons_gained_in_r²SCAN": 0.09, "in_the_perfect_film_in_r²SCAN": {"C_Q_MHz": 382, "η": 0.64}, "C_Q_MHz": {"r²SCAN": 397, "LAK": 398, "HSE06": 416}, "η": {"r²SCAN": 0.07, "LAK": 0.06, "HSE06": 0.08}}], "other_atoms_within_4_Å": {"columns": "the atom (and its neighbours), its distance from the defect in Å, C_Q in MHz in the perfect film in r²SCAN, the same here in r²SCAN, LAK and HSE06, and η here in r²SCAN", "rows": ["O 95 (GaZn2) 1.94 4.50 5.30 5.09 5.38 0.37", "Ga 53 (5 O, was 4 O) 2.26 -15.0 -12.8 -13.1 -13.6 0.33", "Ga 39 (5 O, was 4 O) 2.34 33.0 17.3 17.3 17.6 0.40", "O 155 (Ga2Zn) 2.45 4.55 4.48 4.21 4.62 0.11", "O 146 (InGaZn) 2.53 5.60 5.20 4.89 5.39 0.15", "Zn 70 (5 O) 2.81 23.6 23.2 23.9 23.5 0.31", "Zn 64 (4 O, was 5 O) 2.98 9.7 16.5 16.9 17.0 0.70", "Ga 21 (5 O, was 4 O) 3.11 27.3 -20.0 -20.0 -20.8 0.83", "O 97 (InGa2) 3.11 4.76 4.16 3.83 4.41 0.63", "O 83 (In2Ga) 3.11 5.17 3.83 3.60 4.03 0.30", "O 119 (InGa2) 3.23 5.19 4.52 4.20 4.75 0.78", "Zn 68 (4 O) 3.27 15.2 17.8 18.1 18.1 0.71", "O 165 (InGa2Zn, was InGaZn) 3.33 2.03 1.47 1.31 1.57 0.13", "O 170 (InGaZn) 3.37 5.37 5.58 5.14 5.81 0.47", "O 167 (In2GaZn) 3.73 -3.49 -3.37 -3.23 -3.49 0.71", "In 2 (5 O) 3.81 198 -243 -240 -257 0.94", "O 157 (InGa2Zn) 3.82 -2.66 -3.67 -3.46 -3.84 0.84", "O 130 (In2Ga) 3.83 3.65 3.77 3.61 3.89 0.39", "Ga 25 (4 O) 3.90 -16.8 -17.8 -17.9 -18.5 0.79", "O 141 (In2Zn2) 3.93 -2.17 2.44 2.27 2.56 0.50"]}, "run_times": ["r²SCAN ground state, with core levels and field gradients, in VASP, 2 runs (171 to 172 atoms): 829 to 1,251 s each on 16 vCPUs (AMD EPYC, Intel Xeon).", "LAK ground state, with core levels and field gradients, in VASP (172 atoms): 1,668 s on 16 vCPUs (Intel Xeon).", "HSE06 ground state, with core levels and field gradients, in VASP (172 atoms): 3,264 s on 16 vCPUs (AMD EPYC)."]}